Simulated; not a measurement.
{"formula": "W2MoTe2Se2S2", "space_group": "P3m1", "property": "band gap", "method": {"name": "HSE06, without phonons or spin–orbit coupling, but for the values that name the coupling", "program": "dft", "known_error": "In our tests on 27 semiconductors to which it gave under 1 eV, HSE06 missed the measured gap by 0.2 eV on average."}, "notes": ["The change that spin–orbit coupling makes to the gap is from HSE06 made self-consistent with it.", "In our tests on 16 gaps under 4 eV, HSE06 with the coupling was 0.2 eV narrower than measured on average, and it can be 1 eV narrower in an ionic crystal."], "caution": "Some of these results are doubtful; see the notes after them.", "structure": {"cell": {"a": 3.325, "c": 20.586}, "sites": [["W", "1a", 0, 0, 0], ["W", "1b", "1/3", "2/3", 0.326], ["Mo", "1a", 0, 0, 0.6335], ["Te", "1b", "1/3", "2/3", 0.0918], ["Te", "1b", "1/3", "2/3", 0.9083], ["Se", "1b", "1/3", "2/3", 0.5533], ["Se", "1b", "1/3", "2/3", 0.7136], ["S", "1a", 0, 0, 0.2524], ["S", "1a", 0, 0, 0.3995]], "relaxed_in": "r²SCAN+rVV10", "starting_structure": "a calculated one from the Alexandria database"}, "values": {"band_gap_eV": 0.19, "gap_type": "indirect", "valence_top_at": "L", "conduction_bottom_at": "K", "least_direct_gap_eV": 0.28, "least_direct_gap_at": "H", "band_gap_with_spin_orbit_eV": 0.0}, "ground_state": {"method": "r²SCAN+rVV10", "program": "dft", "energy_above_hull_meV_per_atom": 98, "band_gap_eV": 0.06, "band_gap_with_spin_orbit_eV": 0.0, "magnetic_order": "none"}, "notes_on_the_results": {"notes": ["With the coupling, any gap is under 0.05 eV.", "The remaining notes are on the crystal's structure and ground state.", "Another structure of this formula, one from the Materials Project in space group P3m1 too but with its atoms arranged differently, lies 10 meV per atom below the crystal.", "Spin–orbit coupling takes the ground state's density of states at the Fermi level from 0.00 to 0.04 per eV per atom."]}, "run_times": {"this_property": ["HSE06 single point with band energies, 2 runs (9 atoms, 144 k-points, bands at 3 k-points): 77 s to 1.9 min each on 16 vCPUs (Intel Xeon).", "HSE06 single point (9 atoms, 144 k-points): 36 s on 16 vCPUs (Intel Xeon).", "HSE06+SOC single point with band energies (9 atoms, 144 k-points, bands at 2 k-points): 2.9 min on 32 vCPUs (AMD EPYC).", "Together these used 2.6 vCPU-hours."]}}